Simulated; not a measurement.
{"formula": "MgTiZnIn", "space_group": "Pmmm", "property": "electric field gradients and quadrupole couplings", "method": {"name": "r²SCAN", "program": "dft", "known_error": "In our tests on 74 crystals, none a known magnet or with a U, 83 quadrupole couplings lay typically 10% from the measured ones, but small ones can be far off, and in four salts with nearly degenerate d orbitals Fe's Mössbauer splittings were mostly 1.6 to 3 times too large."}, "notes": ["The gradients are for atoms at rest. Vzz is the tensor's principal value of largest size. A coupling is the size of eQVzz/h, for the isotope's tabulated quadrupole moment Q (Stone, IAEA, INDC(NDS)-0833, 2021).", "Spin–orbit coupling is left out, which can move the gradients at and beside In. In our tests it moved some heavy elements' by next to nothing, and Bi's in Bi₂Se₃ by over half.", "The gradients are those of the magnetic state, whose order, uneven filling of the orbitals or slight distortion can give a site a gradient or an asymmetry that the structure's symmetry forbids. Where it makes a site's atoms differ, the largest is given. An NQR line leaves out the hyperfine field of that order, which would split it.", "The remaining notes are on the crystal's structure and ground state.", "r²SCAN can give a metal moments that are too large, or that the real one lacks, and can choose the wrong order."], "caution": "Some of these results are doubtful; see the notes after them.", "structure": {"cell": {"a": 4.088, "b": 4.173, "c": 4.234}, "sites": [["Mg", "1a", 0, 0, 0], ["Ti", "1g", 0, 0.5, 0.5], ["Zn", "1f", 0.5, 0.5, 0], ["In", "1d", 0.5, 0, 0.5]], "relaxed_in": "r²SCAN", "starting_structure": "a calculated one from the Alexandria database"}, "values": {"sites": {"Mg": {"Vzz_1e21_V_per_m2": 1.17, "asymmetry": 0.39, "isotope": "25Mg", "quadrupole_coupling_size_MHz": 5.62, "highest_NQR_line_MHz": 1.64}, "Ti": {"Vzz_1e21_V_per_m2": -0.62, "asymmetry": 0.97, "isotope": "49Ti", "quadrupole_coupling_size_MHz": 3.72, "highest_NQR_line_MHz": 0.717}, "Zn": {"Vzz_1e21_V_per_m2": 4.66, "asymmetry": 0.6, "isotope": "67Zn", "quadrupole_coupling_size_MHz": 13.8, "highest_NQR_line_MHz": 3.89}, "In": {"Vzz_1e21_V_per_m2": 12.9, "asymmetry": 0.51, "Vzz_axis": "along c", "isotope": "115In", "quadrupole_coupling_size_MHz": 241, "highest_NQR_line_MHz": 39.2}}}, "ground_state": {"method": "r²SCAN", "program": "dft", "energy_above_hull_meV_per_atom": 37, "magnetic_order": "antiferromagnetic"}, "notes_on_the_results": {"notes": ["By Löwdin's projections, In's p orbital along the axis of Vzz holds 1.03 electrons, and the two across it 1.10 each on average. These counts move charge from anions to cations, so they compare only between sites with like neighbours, and to about 0.03 electron. In our tests an imbalance of under 0.2 electron followed the gradient poorly.", "At Mg, Ti and Zn, a coarser mesh of k-points may change the gradient by up to a quarter, or by 0.04 × 10²¹ V/m² where it is small.", "Where the asymmetry is near 1, Vzz's sign and axis say little."]}, "run_times": {"this_property": ["r²SCAN single point with electric field gradients, 2 runs (8 atoms, spin-polarised): 33 s (1,296 k-points) and 61 s (2,730 k-points) on 16 vCPUs (AMD EPYC).", "r²SCAN single point (8 atoms, 600 k-points, spin-polarised): 21 s on 16 vCPUs (AMD EPYC).", "Together these used 31 vCPU-minutes."]}}